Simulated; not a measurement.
{"formula": "Ag5AuTe6", "space_group": "P-1", "property": "Bader charges", "method": {"name": "r²SCAN+rVV10, with Bader's analysis of the density", "program": "our DFT code", "known_error": "In our tests on over 100 crystals, our DFT code's and VASP's mean charges of an element differed by 0.01 e in the median, and by about 0.3 e at most, in perchlorates, where our DFT code's match a calculation with all the electrons."}, "notes": ["Sites are numbered by element in the order of the structure's list, and are given only where an element's atoms differ by 0.05 e or more.", "A Bader charge is not an oxidation state: in a salt it's usually smaller, and in an alloy it also counts how the atoms share the space.", "Our own script averages the atoms' charges, and gives any maximum of the density on a bond between two like atoms of a non-metal or metalloid to those atoms.", "Electrons between the atoms, as in an electride, count as an atom's unless the density has a maximum there.", "The values leave out spin–orbit coupling."], "values": {"mean_charges_e": {"Ag": 0.16, "Au": -0.22, "Te": -0.1}, "charges_of_unlike_sites_e": {"Te1": -0.07, "Te2": -0.06, "Te3": -0.15}, "mean_basin_volumes_Å3": {"Ag": 21.2, "Au": 23.9, "Te": 30.4}}, "structure": {"cell": {"a": 7.56, "b": 6.881, "c": 7.021, "alpha": 70.91, "beta": 64.8, "gamma": 81.5}, "sites": [["Ag", "1a", 0, 0, 0], ["Ag", "2i", 0.3341, 0.4957, 0.8324], ["Ag", "2i", 0.3233, 0.0002, 0.3311], ["Au", "1g", 0, 0.5, 0.5], ["Te", "2i", 0.0651, 0.7419, 0.7005], ["Te", "2i", 0.2623, 0.2479, 0.6221], ["Te", "2i", 0.4013, 0.7566, 1.0328]], "relaxed_in": "r²SCAN+rVV10", "starting_structure": "a calculated one from the Alexandria database"}, "ground_state": {"method": "r²SCAN+rVV10", "program": "our DFT code", "energy_above_hull_meV_per_atom": 45, "magnetic_order": "none"}, "run_times": {"this_property": ["Our DFT code, r²SCAN+rVV10 single point with Bader charges (12 atoms, 324 k-points): 23 s on 16 vCPUs (AMD EPYC)."]}}